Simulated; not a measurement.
{"title": "The residual resistivity of NiAl (CsCl type) with Mo on sites of Ni, 6.1 for each 100 of all its sites, which is 12% of its Ni sites", "composition, at.%": {"Ni": 43.9, "Al": 50.0, "Mo": 6.1}, "the perfect crystal": "NiAl (CsCl type), Pm-3m (221)", "series": ["The residual resistivity of NiAl (CsCl type) with Mo on sites of Ni", "The residual resistivity of NiAl (CsCl type) with defects, about 6 for each 100 of all the crystal's sites", "The residual resistivity of aluminides with Mo on sites of the other element, about 6 for each 100 of all the crystal's sites"], "method": "The Kubo–Greenwood formula, summed by our own script on the levels and velocities of plane-wave PAW DFT in VASP 6.6.1, in r²SCAN, PBEsol and LDA, all on structures that PBEsol relaxed at 400 eV on 2×2×2 k-points. Each method has one self-consistent run on each cell, on 8 other inequivalent k-points, at 400 eV, with a Gaussian smearing of 0.1 eV and the PBE PAW datasets Al, Ni and Mo. These cells have no spin, since PBEsol, begun with parallel moments, had kept none over 0.15 μB by the end of its relaxation, though its iterations can lose weak ones. A periodic cell conducts perfectly by itself, so each one's conductivity, as a mean over directions, was summed with an added scattering rate η of 0.1 to 0.5 eV (a Lorentzian's half width), and fitted to 1/(ρ + aη) + cη. The result is the cells' mean ρ, and the extrapolation is our own. The atoms are at rest, so it leaves out phonons, as well as grain boundaries, surfaces, spin–orbit coupling and localisation beyond the cell.", "structures found by": "Three supercells of different shapes each had 106 Ni and 106 Al sites. In each, 13 random Ni atoms were replaced by Mo. Each cell was shaken and relaxed on the learned potential PET-MAD, and PBEsol then relaxed its atoms and its cell. The disorder is frozen in, and wasn't annealed. We didn't calculate whether the crystal would hold so much, or would hold it in this form, so a real film may instead have other defects, clusters or a second phase.", "our tests": "We compared about 680 of our results with about 3 defects for each 100 sites, in PBEsol, with the dilute limit by another method and program, which they needn't match exactly. In hosts with ample carriers, about 530 defects with no spin gave a median of 0.99 times that limit, with four fifths between 0.78 and 1.22 times, and all between 0.3 and 2.5. Another 70 weak scatterers, whose limit is under 5 µΩ·cm, gave 0.8 to 2.3 times, and 34 that were run with spin 0.2 to 1.9. In semimetals and other hosts with few carriers, 46 gave 0.1 to 3.3 times. That leaves out the cases that we call unresolved and ten whose guests lay in another place, and no larger amount was compared. The functionals share these errors, so their spread is no bound on them.", "lab check": "This method narrowly passed its lab check on crystals. r²SCAN (or PBEsol, for three with moments) was off by a factor of 1.32 on average, where our limit for passing is 1.35, against the measured residual resistivities of 21 crystals with 2 to 26% of vacancies or solutes. It gave 0.6 to 1.3 times the measured value, but 3.5 times for one nitride whose perfect crystal is unstable. It put in the right order all ten pairs that differ only in amount, and whose measured values differ by over 20%. None had interstitials or exchanged atoms, and none was of NiAl, TiN, Ru, Mo, Rh or Ir.", "results": {"r²SCAN": {"the residual resistivity, in µΩ·cm": 66.2, "the same from each cell alone, µΩ·cm": [70.1, 65.9, 62.8], "the same from η of 0.2 to 0.6 eV, µΩ·cm": 68.0, "the same for the perfect crystal, which should give zero, µΩ·cm": 0.3, "states at the Fermi level, per eV and atom": 0.44, "the perfect crystal's states there": 0.38}, "PBEsol": {"the residual resistivity, in µΩ·cm": 67.2, "the same from each cell alone, µΩ·cm": [70.9, 67.1, 63.5], "the same from η of 0.2 to 0.6 eV, µΩ·cm": 68.9, "the same for the perfect crystal, which should give zero, µΩ·cm": 0.3, "states at the Fermi level, per eV and atom": 0.46, "the perfect crystal's states there": 0.39}, "LDA": {"the residual resistivity, in µΩ·cm": 67.3, "the same from each cell alone, µΩ·cm": [70.7, 67.3, 63.9], "the same from η of 0.2 to 0.6 eV, µΩ·cm": 68.9, "the same for the perfect crystal, which should give zero, µΩ·cm": 0.3, "states at the Fermi level, per eV and atom": 0.45, "the perfect crystal's states there": 0.39}}, "the methods' range, as % of their mean": 2, "the resistivity over the number of defects for each 100 of all the sites, µΩ·cm": {"r²SCAN": 11, "PBEsol": 11, "LDA": 11}, "each element's rough share of the states at the Fermi level within the atoms' spheres, in r²SCAN, %": {"Ni": 73, "Al": 7, "Mo": 20}, "the relaxed cells, in PBEsol": {"density, g/cm³": 6.16, "the perfect crystal's density, g/cm³": 6.1, "swelling over the perfect crystal with as many sites, % by volume (unsure by 0.5 points or more)": 4.3, "the largest principal strain of any cell against the perfect crystal, at equal volumes, % (unsure by up to 2 points)": 1.4, "rms move of the atoms from their sites, Å": 0.11, "shortest and typical distance from an atom of the first element to the nearest of the second, Å": {"Mo–Mo": [2.43, 3.45], "Mo–Ni": [2.79, 2.86], "Mo–Al": [2.47, 2.55], "Ni–Ni": [2.69, 2.81], "Ni–Al": [2.35, 2.45], "Al–Al": [2.61, 2.81]}}, "the first cell": {"vectors, Å": [[-0.01, -11.431, 5.862], [2.9, -5.705, -11.71], [14.539, 2.869, 2.929]], "atoms, Å": [["Al", 4.32, -9.94, -7.26], ["Al", 4.29, -15.75, -4.38], ["Al", 4.32, -12.82, -4.39], ["Al", 4.27, -12.86, -1.58], ["Al", 4.35, -9.94, -4.41], ["Al", 4.36, -9.94, -1.55], ["Al", 4.37, -10.05, 1.48], ["Al", 4.38, -10.15, 4.44], ["Al", 4.28, -7.15, -7.32], ["Al", 4.31, -7.12, -4.39], ["Al", 4.49, -7.11, -1.62], ["Al", 4.49, -7.06, 1.61], ["Al", 4.41, -7.03, 4.43], ["Al", 4.14, -4.3, -7.5], ["Al", 4.2, -4.3, -4.27], ["Al", 4.38, -4.28, -1.51], ["Al", 4.4, -4.29, 1.55], ["Al", 7.31, -9.95, -7.27], ["Al", 4.32, -12.88, 1.45], ["Al", 4.36, -1.5, -1.4], ["Al", 4.35, -1.48, 1.53], ["Al", 7.28, -15.73, -4.34], ["Al", 7.27, -12.84, -4.39], ["Al", 7.26, -12.88, -1.53], ["Al", 7.27, -9.94, -4.44], ["Al", 7.22, -9.95, -1.46], ["Al", 7.24, -10.03, 1.33], ["Al", 7.28, -10.07, 4.56], ["Al", 7.35, -7.14, -7.36], ["Al", 7.34, -7.11, -4.39], ["Al", 7.28, -7.11, -1.47], ["Al", 7.3, -7.11, 1.46], ["Al", 7.35, -7.11, 4.46], ["Al", 10.24, -12.84, -4.41], ["Al", 7.45, -4.28, -7.5], ["Al", 7.42, -4.3, -4.32], ["Al", 7.25, -4.27, -1.43], ["Al", 7.28, -4.29, 1.47], ["Al", 10.25, -9.96, -7.29], ["Al", 7.13, -12.83, 1.28], ["Al", 7.12, -1.47, -1.28], ["Al", 7.3, -1.49, 1.48], ["Al", 10.23, -7.14, -7.34], ["Al", 7.32, 1.4, 1.47], ["Al", 10.23, -12.86, -1.45], ["Al", 10.25, -9.93, -4.42], ["Al", 10.21, -9.94, -1.43], ["Al", 10.2, -9.97, 1.42], ["Al", 10.18, -10.0, 4.42], ["Al", 10.19, -7.11, -4.39], ["Al", 10.18, -7.11, -1.44], ["Al", 10.16, -7.13, 1.46], ["Al", 10.16, -7.14, 4.4], ["Al", 13.06, -12.82, -4.39], ["Al", 10.23, -4.3, -7.34], ["Al", 10.22, -4.28, -4.43], ["Al", 10.22, -4.27, -1.4], ["Al", 10.18, -4.28, 1.45], ["Al", 10.18, -4.26, 4.39], ["Al", 10.32, -1.39, -4.57], ["Al", 10.33, -1.43, -1.32], ["Al", 10.2, -1.46, 1.47], ["Al", 13.07, -7.15, -7.31], ["Al", 10.15, 1.37, 1.44], ["Al", 13.07, -12.83, -1.43], ["Al", 13.07, -9.96, -4.36], ["Al", 13.08, -9.95, -1.45], ["Al", 13.06, -9.97, 1.47], ["Al", 13.04, -10.0, 4.39], ["Al", 13.04, -7.14, -4.35], ["Al", 13.04, -7.12, -1.46], ["Al", 13.02, -7.08, 1.44], ["Al", 12.93, -7.11, 4.42], ["Al", 13.03, -7.15, 7.34], ["Al", 13.05, -4.36, -7.27], ["Al", 13.05, -4.27, -4.38], ["Al", 13.04, -4.25, -1.51], ["Al", 13.06, -4.28, 1.48], ["Al", 13.03, -4.25, 4.41], ["Al", 15.91, -9.97, -4.32], ["Al", 13.09, -1.4, -4.4], ["Al", 13.08, -1.4, -1.51], ["Al", 13.06, -1.46, 1.43], ["Al", 13.02, -1.45, 4.48], ["Al", 13.08, 1.43, 1.35], ["Al", 15.92, -4.35, -7.16], ["Al", 15.95, -12.82, -1.44], ["Al", 15.95, -9.95, -1.47], ["Al", 15.98, -9.96, 1.42], ["Al", 1.48, -12.89, 1.47], ["Al", 15.92, -7.11, -4.32], ["Al", 15.94, -7.09, -1.46], ["Al", 1.43, -9.94, -1.59], ["Al", 1.59, -10.06, 1.59], ["Al", 1.46, -10.15, 4.42], ["Al", 15.93, -4.27, -4.35], ["Al", 15.93, -4.25, -1.51], ["Al", 1.25, -7.14, -1.62], ["Al", 1.34, -7.03, 1.66], ["Al", 4.33, -12.74, -7.28], ["Al", 15.93, -1.41, -4.4], ["Al", 1.41, -4.28, -4.43], ["Al", 1.39, -4.3, -1.57], ["Al", 1.42, -4.27, 1.61], ["Al", 1.48, -1.45, -1.47], ["Al", 4.37, -7.16, -10.16], ["Ni", 17.33, -8.51, -5.7], ["Ni", 17.41, -2.9, -8.75], ["Ni", 2.88, -14.29, -5.83], ["Ni", 2.76, -14.26, -3.01], ["Ni", 2.84, -11.35, -5.81], ["Ni", 2.94, -11.39, -3.01], ["Ni", 2.92, -11.38, -0.06], ["Ni", 3.0, -11.58, 2.98], ["Ni", 2.85, -8.6, -8.71], ["Ni", 2.84, -8.55, -5.84], ["Ni", 2.88, -8.52, -2.97], ["Ni", 2.94, -8.57, 2.97], ["Ni", 2.81, -5.75, -8.82], ["Ni", 2.88, -5.7, -5.84], ["Ni", 2.81, -5.73, -2.91], ["Ni", 2.92, -5.59, 2.99], ["Ni", 2.89, -2.84, -5.9], ["Ni", 2.89, -2.85, -2.92], ["Ni", 2.9, -2.91, 0.04], ["Ni", 2.9, -0.08, 0.08], ["Ni", 5.75, -14.31, -2.95], ["Ni", 5.79, -11.34, -5.88], ["Ni", 5.79, -11.37, -2.96], ["Ni", 5.66, -11.47, -0.13], ["Ni", 5.8, -11.5, 2.97], ["Ni", 5.84, -8.55, -8.68], ["Ni", 5.84, -8.53, -5.85], ["Ni", 5.87, -8.53, -2.99], ["Ni", 5.8, -8.57, -0.01], ["Ni", 5.84, -8.59, 5.89], ["Ni", 5.79, -5.76, -8.76], ["Ni", 5.87, -5.68, -3.0], ["Ni", 5.81, -5.67, -0.05], ["Ni", 5.92, -5.66, 3.06], ["Ni", 5.82, -2.85, -2.97], ["Ni", 5.73, -2.91, 0.08], ["Ni", 5.85, -2.9, 2.96], ["Ni", 5.79, -0.08, 0.14], ["Ni", 8.86, -14.28, -2.97], ["Ni", 8.8, -11.34, -5.83], ["Ni", 8.74, -11.39, -0.03], ["Ni", 8.78, -8.52, -5.87], ["Ni", 8.75, -8.49, -2.93], ["Ni", 8.72, -8.52, -0.03], ["Ni", 8.76, -8.6, 2.93], ["Ni", 8.72, -8.57, 5.9], ["Ni", 8.81, -5.73, -8.85], ["Ni", 8.77, -5.73, -5.92], ["Ni", 8.8, -5.7, -2.87], ["Ni", 8.7, -5.71, 0.02], ["Ni", 8.76, -5.7, 2.92], ["Ni", 8.74, -2.86, -5.86], ["Ni", 8.75, -2.87, 0.01], ["Ni", 8.75, -2.88, 2.89], ["Ni", 8.76, -0.04, 0.02], ["Ni", 11.66, -14.3, -2.92], ["Ni", 11.71, -11.4, -5.85], ["Ni", 11.65, -11.38, -2.9], ["Ni", 11.73, -11.37, -0.02], ["Ni", 11.6, -11.43, 2.9], ["Ni", 11.65, -8.54, -5.83], ["Ni", 11.62, -8.52, -2.91], ["Ni", 11.6, -8.54, -0.01], ["Ni", 11.58, -8.55, 2.95], ["Ni", 11.54, -8.61, 5.87], ["Ni", 11.67, -5.75, -8.82], ["Ni", 11.61, -5.72, -5.84], ["Ni", 11.61, -5.69, -2.92], ["Ni", 11.63, -5.7, 0.01], ["Ni", 11.57, -5.67, 2.91], ["Ni", 11.58, -5.67, 5.86], ["Ni", 11.65, -2.87, -5.91], ["Ni", 11.61, -2.84, -2.95], ["Ni", 11.7, -2.87, 0.04], ["Ni", 11.65, -2.84, 2.94], ["Ni", 11.66, 0.01, -0.02], ["Ni", 11.61, -0.06, 2.93], ["Ni", 14.47, -11.39, -2.89], ["Ni", 14.51, -11.38, 0.01], ["Ni", 14.53, -11.4, 2.94], ["Ni", 14.48, -8.53, -5.82], ["Ni", 14.5, -8.56, -2.87], ["Ni", 14.5, -8.51, 0.0], ["Ni", 14.55, -8.59, 5.83], ["Ni", 14.44, -5.75, -5.75], ["Ni", 14.46, -5.7, -2.92], ["Ni", 14.43, -5.68, -0.1], ["Ni", 14.53, -5.64, 2.97], ["Ni", 14.51, -2.86, -5.83], ["Ni", 14.49, -2.81, -2.98], ["Ni", 14.45, -2.84, -0.11], ["Ni", 14.51, -2.86, 2.94], ["Ni", 14.52, 0.02, -0.02], ["Mo", 2.87, -8.36, 0.0], ["Mo", 2.87, -5.85, 0.01], ["Mo", 5.81, -14.29, -5.87], ["Mo", 5.89, -8.62, 3.01], ["Mo", 5.83, -5.55, -5.9], ["Mo", 5.75, -3.06, -5.96], ["Mo", 8.75, -11.38, -2.93], ["Mo", 8.67, -11.59, 2.91], ["Mo", 8.77, -2.64, -2.9], ["Mo", 14.53, -14.34, -2.9], ["Mo", 14.55, -8.47, 2.96], ["Mo", 14.52, -5.74, 5.92], ["Mo", 14.5, 0.0, 2.95]]}, "run_times": ["relaxations with the learned potential PET-MAD, and not DFT, 4 runs (212 atoms): 25 to 59 s each on 4 vCPUs (AMD EPYC, Intel Xeon).", "PBEsol test for moments, in VASP, 4 runs (212 atoms): 1,815 to 2,267 s each on 32 vCPUs (AMD EPYC).", "PBEsol relaxation, in VASP, 5 runs (212 atoms): 535 to 6,678 s each on 32 vCPUs (AMD EPYC, Intel Xeon).", "r²SCAN single point with optical matrix elements, in VASP, 6 runs (212 atoms): 2,211 to 4,901 s each on 32 vCPUs (AMD EPYC, Intel Xeon).", "PBEsol single point with optical matrix elements, in VASP, 6 runs (212 atoms): 1,529 to 2,571 s each on 32 vCPUs (AMD EPYC, Intel Xeon).", "LDA single point with optical matrix elements, in VASP, 6 runs (212 atoms): 1,559 to 3,267 s each on 32 vCPUs (AMD EPYC)."]}